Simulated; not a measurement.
{"step": "Al(CH3)3* → Al(CH3)2* + CH3*", "covered_by": "CH3*, 10 in the cell, or 6.8 a nm²", "face": "θ-CuAl₂(001)", "about": "Part of a network of reactions for the thermal atomic layer deposition of CuAl2 on itself. The slab was cut from the crystal at rev-vdW-DF2's lattice (a = 6.044, c = 4.870 Å), and is 7.1 Å thick, with its lowest 55% of atoms held and Al outermost. In rev-vdW-DF2 it had the lowest surface energy of 29 endings of 9 low-index faces that aren't polar, each in its smallest cell, at chemical potentials midway between those of the film's equilibria with its two neighbouring solids. In rev-vdW-DF2's tests of this slab with Cl, CO and an adatom, a finer k-mesh than the energies' moved an energy of adsorption by up to 0.07 eV (5.8%), a wider cell (where the site was the same) by 0.02 eV (1.8%), and more held layers by 0.10 eV (8.0%), where the percentages are of those energies' mean size. The film is taken to be this form of the crystal, though it may grow in another, or be amorphous.", "method": "Plane-wave PAW DFT in our DFT code. rev-vdW-DF2 made the structures and vibrations, from starts that learned potentials proposed, and r²SCAN+rVV10, optB88-vdW and RPBE are single points on those structures. optB88-vdW is close kin to rev-vdW-DF2, so their agreement shows little. RPBE has no dispersion, so it binds large fragments too weakly, to the slab and to each other. A star marks what is adsorbed. Energies are electronic, with no zero-point energy unless they say so. PET-MAD ran with D3 dispersion. The slab is Al64Cu24, with its lowest 48 atoms held, in a cell of 1.46 nm² by 25 Å, with a dipole correction. Its k-mesh is 3×3 for structures and 3×3 for energies, which are extrapolated from a Gaussian smearing of 0.2 eV. Each energy had a search for lower electronic states. rev-vdW-DF2's also tested for a magnet, and the other methods have spin only where it found one. In a bond or a structure the slab's atoms are marked (s) and the layer's (l), and z is from the slab's highest atom under the layer alone. Atoms count as bonded within 1.22 times the sum of their covalent radii plus 0.1 Å, and hollows of different stacking aren't told apart. Wavenumbers are with the slab held still, so by the reduced mass the stretch of a bond to one of its atoms is too low, by up to about half where that atom is much the lighter. The layer is held still too, so the stretch of a heavy atom's bond to one of its light atoms can be several times too low. The layer's copies are spectators, and whatever the equation names is added to them. Every structure has that same count, which stay whole on the slab but are arranged anew, and its energy is taken against the layer alone, as its own search arranged it, which needn't be the lowest way. What is added can squeeze the spectators into the rest of a small cell, which can cost more than on a wide face at this coverage. Only a metal atom that is added, bare or in a complex, may bond to spectators, and not if one of its ligands is their like. Any other bond to one counts as another species, and so as another step. Whether such a layer would form, or last at a process's temperature, isn't tested here. Each reactant and product is at its lowest found, in a cell of its own with the whole layer. But Al(CH3)3* was sought by landing the free molecule, so a lower form may lie behind a barrier. A path may pass through such a form, and the values still count from the given one.", "the_layer_alone_in_rev-vdW-DF2": {"copies_by_their_bonds": {"C to 1 Al": 10}, "it_rebuilds_the_face": "It moves atoms of the slab by up to about 0.9 Å."}, "search": "The learned potential PET-MAD began 18 scans and 40 guesses with the bonds half made, tried tops in 64 further arrangements of the spectators, and refined the lowest. DFT tried 3 of its lowest paths, and a lower one may exist. Moves between sites, of the spectators too, are taken to be faster than the step.", "known_errors": ["Against 15 barriers of small molecules on Ru, Rh, Ir and NiAl, derived from measurements (three are those of functionals that match molecular beams, one of them RPBE), the mean absolute error was 0.41 eV (46% of the mean size) in rev-vdW-DF2, 0.50 (55%) in r²SCAN+rVV10, 0.35 (39%) in optB88-vdW and 0.16 (18%) in RPBE. On average rev-vdW-DF2 put the 7 from the gas 0.56 eV (77%) too low, the 5 splittings on the surface 0.29 eV (31%) too low and the 3 recombinations 0.28 eV (22%) too high. In rev-vdW-DF2, 29 differences between them of over 0.2 eV (0.87 on average) were 58% off, and 86% had the right sign. So rev-vdW-DF2 missed our pass mark (0.2 eV and 25%, with differences under 50% off and 85% right in sign). RPBE met it. Trends between faces are barely tested. No measured case had a halogen, a precursor or a large ligand, or was on Mo or a silicide.", "In all 26 whole reactions that were checked against tabulated enthalpies (of metal halides, carbonyls and RuO₄), all four methods put the way from the gaseous precursor to the film too far uphill, by a mean 1.6 to 1.9 eV a molecule (47% to 57% of the mean size). Their spread doesn't show this error, and how it's shared among the steps is unknown.", "That check is of clean faces. Among spectators only two values were checked, water's binding among O on Ru and CO's barrier to burning among O on Rh (with 0.44 of a layer, against the measured 0.5), and the mean absolute error was 0.18 eV (20% of the mean size) in rev-vdW-DF2, 0.33 (37%) in r²SCAN+rVV10, 0.18 (21%) in optB88-vdW and 0.27 (30%) in RPBE. These are too few for a pass.", "A lower arrangement may exist. A fragment that is no step's reactant has seldom had such a start.", "Of 161 random states and tops on covered faces, a search twice as long from another seed found one lower by over 0.1 eV for 29 (18%), by 1.12 eV at most, and only a higher one for 25. It found one for 1 of the 2 that had none.", "In 14 random cases with no spin in the narrower cells, VASP's r²SCAN+rVV10 gave the saddles' heights over their two ends within 0.008 eV of this program's on average (1.0% of their mean size), and 0.04 eV at worst."], "outcome": "The top is a saddle that was converged on DFT's forces, with a negative curvature along its mode. DFT relaxations from its two sides gave the structures before and after it. Those could stop at 0.05 eV/Å, so either may be a shelf and no true minimum.", "top_above_the_reactants_eV": {"covered": {"rev-vdW-DF2": 1.05, "r²SCAN+rVV10": 0.83, "optB88-vdW": 1.19, "RPBE": 2.19, "range": "1.36 eV, 103% of their mean size (0.36 eV without RPBE)"}, "clean": {"rev-vdW-DF2": 0.16, "r²SCAN+rVV10": 0.1, "optB88-vdW": 0.23, "RPBE": 0.29}}, "top_above_the_free_molecule_eV": {"covered": {"rev-vdW-DF2": 0.54, "r²SCAN+rVV10": 0.27, "optB88-vdW": 0.54, "RPBE": 2.4, "range": "2.13 eV, 227% of their mean size (0.27 eV without RPBE)", "signs": "agree"}, "clean": {"rev-vdW-DF2": -0.82, "r²SCAN+rVV10": -1.03, "optB88-vdW": -0.8, "RPBE": 0.08}}, "top_above_the_products_eV": {"covered": {"rev-vdW-DF2": 0.48, "r²SCAN+rVV10": 0.65, "optB88-vdW": 0.46, "RPBE": 0.58, "range": "0.19 eV, 35% of their mean size (0.19 eV without RPBE)"}, "clean": {"rev-vdW-DF2": 0.23, "r²SCAN+rVV10": 0.16, "optB88-vdW": 0.25, "RPBE": 0.38}}, "reaction_energy_eV": {"covered": {"rev-vdW-DF2": 0.57, "r²SCAN+rVV10": 0.18, "optB88-vdW": 0.73, "RPBE": 1.61, "range": "1.43 eV, 185% of their mean size (0.55 eV without RPBE)", "signs": "agree"}, "clean": {"rev-vdW-DF2": -0.06, "r²SCAN+rVV10": -0.05, "optB88-vdW": -0.02, "RPBE": -0.09}}, "rise_of_the_top_from_the_clean_face_eV": {"rev-vdW-DF2": 1.36, "r²SCAN+rVV10": 1.3, "optB88-vdW": 1.34, "RPBE": 2.32, "range": "1.02 eV, 65% of their mean size (0.06 eV without RPBE)", "signs": "agree"}, "entrance": "PET-MAD pressed the molecule through the layer onto the slab and lifted it off in several ways, and DFT relaxed only the highest point of the lowest one or two, with the height of its centre held and springs that keep its bonds from stretching far, which can raise it. A point whose layer then moved by over 0.8 Å is passed over, so the easiest way in may be lower. It lay 4.7 Å from the slab, and at 0.22 eV against the free molecule in rev-vdW-DF2. It was still 1.5 Å above the layer there, so that energy probably comes from bending the molecule or rearranging the layer, which weren't told apart. It may be a real cost of getting ready to bind, or may be the search's. The layer moved by up to 0.3 Å in that relaxation, so a point further in may lie higher.", "rates": {"about": "By transition-state theory, at kT/h over the highest in free energy of the top and the two sides, with no tunnelling, diffusion or count of equivalent paths. Where two fragments meet, a constant is per site, and is to be multiplied by both coverages. The adsorbate's atoms vibrate harmonically on a rigid slab, with imaginary modes and those under 50 cm⁻¹ raised to that, which understates the entropy of what is loosely bound. They leave out the layer's own vibrations and the entropy of its arrangements.", "°C": [200, 300, 400], "forward": {"rev-vdW-DF2_zero_point_change_to_the_top_eV": 0.02, "rev-vdW-DF2_prefactor_over_the_top_at_300_°C_per_s": "6.3e+10", "log10_rate_constant_per_s": {"rev-vdW-DF2": [-0.6, 1.4, 2.8], "r²SCAN+rVV10": [1.7, 3.3, 4.4], "optB88-vdW": [-2.1, 0.2, 1.7], "RPBE": [-12.7, -8.6, -5.8], "range": [14.4, 11.9, 10.2], "range_without_RPBE": [3.8, 3.1, 2.7]}}, "backward": {"rev-vdW-DF2_zero_point_change_to_the_top_eV": -0.01, "rev-vdW-DF2_prefactor_over_the_top_at_300_°C_per_s": "2.9e+12", "log10_rate_constant_per_s": {"rev-vdW-DF2": [7.5, 8.4, 9.0], "r²SCAN+rVV10": [5.6, 6.8, 7.7], "optB88-vdW": [7.7, 8.5, 9.1], "RPBE": [6.4, 7.5, 8.2], "range": [2.1, 1.7, 1.4], "range_without_RPBE": [2.1, 1.7, 1.4]}}, "from_the_gas": {"about": "Of an ideal gas that is trapped at every collision, and then either leaves or takes this step, on 15 sites a nm². It assumes a free way to where the path begins, which may be a ready hole in the layer, so the real chance may be orders of magnitude lower.", "collisions_per_site_and_s_at_10_Pa": [9500.0, 8600.0, 8000.0], "log10_chance_per_collision_if_the_way_in_is_free": {"rev-vdW-DF2": [-12.9, -11.7, -10.8], "r²SCAN+rVV10": [-10.0, -9.3, -8.8], "optB88-vdW": [-12.9, -11.7, -10.8], "RPBE": [-32.8, -28.1, -24.8], "range": [22.8, 18.8, 16.0], "range_without_RPBE": [2.9, 2.4, 2.0]}}}, "in_rev-vdW-DF2": {"apart": {"Al(CH3)3*": "it lies clear of the slab", "Al(CH3)2*": "Al to 3 Al", "CH3*": "C to 1 Al"}, "along_the_path": {"before": {"eV_against_the_top_on_the_structures_mesh": -0.22, "parting_Al1–C2_Å": 2.08, "bonded": "Al to 3 Al; C to 1 Al (×2)"}, "top": {"eV_against_the_top_on_the_structures_mesh": 0.0, "parting_Al1–C2_Å": 2.92, "bonded": "Al to 2 Al; C to 1 Al"}, "after": {"eV_against_the_top_on_the_structures_mesh": -0.09, "parting_Al1–C2_Å": 3.43, "bonded": "Al to 3 Al; C to 1 Al"}}, "at_the_top": {"bonds_to_the_slab_Å": {"Al1–Al(s)": [2.79, 2.91], "C2–Al(s)": [2.01]}, "own_bonds_Å": {"Al1–C6": 1.99, "Al1–C10": 1.98}, "bader_charge_e": -0.57, "bader_charges_e": {"Al1": 1.54, "C2": -0.71, "C6": -0.7, "C10": -0.7}, "work_function_eV": {"the_layer_alone": 4.59, "with_it": 4.45}, "wavenumbers_cm-1": "33i 71 90 110 125 161 169 182 219 240 246 299 450 551 558 573 599 622 635 650 721 1145 1159 1171 1383 1388 1393 1398 1403 1417 2920 2928 2929 2992 2997 3001 3004 3038 3054", "to_the_nearest_spectators_Å": ["H11–H(l) 2.09", "H4–H(l) 2.10", "H12–H(l) 2.14"], "structure_Å": "Al1 0.00 0.00 1.84; C2 -2.15 -1.98 1.89; H3 -2.77 -2.68 2.47; H4 -1.12 -2.17 2.23; H5 -2.47 -0.97 2.19; C6 1.36 -1.19 2.66; H7 2.08 -1.74 2.03; H8 0.83 -1.92 3.29; H9 1.94 -0.53 3.33; C10 -0.82 0.98 3.35; H11 -1.88 1.26 3.27; H12 -0.25 1.89 3.59; H13 -0.71 0.29 4.21; Al(s) 0.59 -1.51 -0.58; Al(s) -1.26 0.49 -0.60; Al(s) -2.44 -2.31 -0.07; H(l) -2.32 2.05 1.39; H(l) 0.17 -3.82 2.13; H(l) 0.51 3.30 2.16"}}, "notes": ["Al(CH3)3* is bound differently on the clean face (Al to 2 Al; C to 1 Al), so the two faces' values are of unlike states.", "In RPBE the reactant lies above the free molecule at this structure, so barriers and rates from that state mean little there."], "notes_on_the_results": {"doubts": ["Al(CH3)3*, with the layer, moves an atom of the slab by about 0.88 Å, so it doesn't simply lie on the face as that was cut.", "Al(CH3)2*, with the layer, moves an atom of the slab by about 0.97 Å, so it doesn't simply lie on the face as that was cut.", "CH3*, with the layer, moves an atom of the slab by about 0.9 Å, so it doesn't simply lie on the face as that was cut.", "The top, with the layer, moves an atom of the slab by about 0.89 Å, so it doesn't simply lie on the face as that was cut."]}, "run_times": ["a search for a fragment's layers with the learned potential PET-MAD (168 atoms): 4,429 s on 16 vCPUs (AMD EPYC).", "anneals by molecular dynamics, and relaxations with a learned potential, and not DFT (128 atoms): 102 s on one shared H100.", "relaxations with a learned potential, and not DFT (128 atoms): 1 s on one shared H100.", "rev-vdW-DF2 relaxation of a slab in our DFT code, 5 runs (128 atoms): 74 to 205 s each on 16 vCPUs (AMD EPYC).", "rev-vdW-DF2 single point on a slab in our DFT code, with a search for lower electronic states, 4 runs (128 to 141 atoms): 90 to 395 s each on 16 vCPUs (AMD EPYC, Intel Xeon).", "a search for a fragment's poses with the learned potential PET-MAD (101 atoms): 683 s on 16 vCPUs (AMD EPYC).", "a search for a step's saddles with the learned potential PET-MAD, 2 runs (101 to 141 atoms): 573 to 4,125 s each on 16 vCPUs (AMD EPYC, Intel Xeon).", "a search for a fragment's poses among spectators with the learned potential PET-MAD (141 atoms): 1,204 s on 16 vCPUs (AMD EPYC).", "rev-vdW-DF2 search for a saddle and its ends in our DFT code, with the learned potential PET-MAD choosing the steps (141 atoms): 2,977 s on 16 vCPUs (AMD EPYC).", "r²SCAN+rVV10 single point on a slab in our DFT code, with a search for lower electronic states, 2 runs (128 to 141 atoms): 156 to 405 s each on 16 vCPUs (AMD EPYC, Intel Xeon).", "optB88-vdW single point on a slab in our DFT code, with a search for lower electronic states, 2 runs (128 to 141 atoms): 42 to 136 s each on 16 vCPUs (Intel Xeon).", "RPBE single point on a slab in our DFT code, with a search for lower electronic states, 2 runs (128 to 141 atoms): 51 to 181 s each on 16 vCPUs (AMD EPYC, Intel Xeon).", "rev-vdW-DF2 force constants of an adsorbate by finite differences in our DFT code, 3 runs (141 atoms): 587 to 1,692 s each on 16 vCPUs (AMD EPYC, Intel Xeon)."]}